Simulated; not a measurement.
{"formula": "Tl4Y3BiSe8", "space_group": "R-3m", "property": "electric field gradients and quadrupole couplings", "method": {"name": "r²SCAN+rVV10", "program": "dft", "known_error": "In our tests on 74 crystals, 83 quadrupole couplings of various elements lay typically 10% from the measured ones, and within 25% four times in five, though small ones can be far off."}, "notes": ["The gradients are for atoms at rest. Vzz is the tensor's principal value of largest size. A coupling is the size of eQVzz/h, for the isotope's tabulated quadrupole moment Q (Stone, IAEA, INDC(NDS)-0833, 2021, and for Bi arXiv:2503.19488). A site's number counts its element's sites in the structure's order. The gradients are calculated with harder PAW data than usual, which can change the gradients at elements other than Bi by about a tenth.", "Spin–orbit coupling is left out, which can move the gradients at and beside Tl and Bi. In our tests it moved some heavy elements' by next to nothing, and Bi's in Bi₂Se₃ by over half.", "The remaining notes are on the crystal's structure and ground state.", "Without spin–orbit coupling, the gap in r²SCAN+rVV10 of a compound of Pb, Bi or Po can be far wider than the real one, as it is in PbTe and Bi₂Te₃.", "With spin–orbit coupling a gap in r²SCAN+rVV10 is usually too narrow, so it needn't be nearer the real one than the gap without."], "structure": {"cell": {"a": 8.341, "c": 22.978}, "sites": [["Tl", "3a", 0, 0, 0], ["Tl", "9e", 0.5, 0, 0], ["Y", "9d", 0.5, 0, 0.5], ["Bi", "3b", 0, 0, 0.5], ["Se", "6c", 0, 0, 0.2353], ["Se", "18h", 0.1634, 0.8366, 0.0968]], "relaxed_in": "r²SCAN+rVV10", "starting_structure": "a calculated one from the Alexandria database"}, "values": {"sites": {"Tl1": {"Vzz_1e21_V_per_m2": -5.89, "asymmetry": 0.0}, "Tl2": {"Vzz_1e21_V_per_m2": -5.5, "asymmetry": 0.05}, "Y": {"Vzz_1e21_V_per_m2": 0.9, "asymmetry": 0.51}, "Bi": {"Vzz_1e21_V_per_m2": -6.39, "asymmetry": 0.0, "Vzz_axis": "along c", "isotope": "209Bi", "quadrupole_coupling_size_MHz": 65.2, "highest_NQR_line_MHz": 10.9}, "Se1": {"Vzz_1e21_V_per_m2": 1.86, "asymmetry": 0.0}, "Se2": {"Vzz_1e21_V_per_m2": 13.3, "asymmetry": 0.15}}}, "ground_state": {"method": "r²SCAN+rVV10", "program": "dft", "energy_above_hull_meV_per_atom": 3, "magnetic_order": "none"}, "notes_on_the_results": {"notes": ["By Löwdin's projections, Bi's p orbital along the axis of Vzz holds 0.76 electrons, and the two across it 0.74 each on average. These counts move charge from anions to cations, so they compare only between sites with like neighbours, and to about 0.03 electron. In our tests an imbalance of under 0.2 electron followed the gradient poorly."]}, "run_times": {"this_property": ["r²SCAN+rVV10 single point with electric field gradients (16 atoms, 108 k-points, 800 eV cutoff): 2.9 min on 4 vCPUs (Intel Xeon).", "r²SCAN+rVV10 single point (16 atoms, 108 k-points): 57 s on 4 vCPUs (Intel Xeon).", "Together these used 16 vCPU-minutes."]}}